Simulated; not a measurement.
{"formula": "PbHfBr6", "space_group": "C2/m", "property": "effective masses", "method": {"name": "r²SCAN+rVV10 without spin–orbit coupling or phonons, as the bare bands' conductivity masses, averaged over each edge's carriers at 300 K", "program": "The DFT code and BoltzTraP2 26.3.1", "known_error": "Without spin–orbit coupling, masses in compounds of Tl, Pb, Bi, Po or At can be far off, and in our tests on two lead chalcogenides were about four times the measured ones or more."}, "notes": ["A carrier's mass is the harmonic mean over directions.", "The distance to the next band is the least at one k-point, among the states within 0.1 eV of the edge.", "Spin–orbit coupling on its heavy atoms can change the masses markedly.", "Coordinates of k are in the reciprocal axes of the conventional cell.", "The remaining notes are on the crystal's structure and ground state.", "The gap of a halide in r²SCAN+rVV10 is typically 25 to 35% too narrow, by our tests.", "With spin–orbit coupling a gap in r²SCAN+rVV10 is usually too narrow, so it needn't be nearer the real one than the gap without."], "values": {"electron_mass_mₑ": 1.4, "electron_masses_by_direction_mₑ": {"at 6° from [101]": 0.77, "at 7° from [10−1]": 1.5, "along b": 11}, "electron_mass_within_layers_mₑ": 1.0, "electron_density_of_states_mass_mₑ": 4.5, "effective_density_of_conduction_states_at_300_K_per_cm3": 2.4e+20, "conduction_bottom_at": "zone-boundary point k = (0.5, 0.5, 0)", "distance_to_the_next_conduction_band_eV": 0.05, "hole_mass_mₑ": 0.72, "hole_masses_by_direction_mₑ": {"along [101]": 0.33, "at 2° from [10−1]": 1.0, "along b": 6.7}, "hole_mass_within_layers_mₑ": 0.5, "hole_density_of_states_mass_mₑ": 2.5, "effective_density_of_valence_states_at_300_K_per_cm3": 9.6e+19, "valence_top_at": "zone-boundary point k = (0.5, 0.5, 0)", "distance_to_the_next_valence_band_eV": 0.23}, "structure": {"cell": {"a": 7.058, "b": 11.395, "c": 6.878, "beta": 106.67}, "sites": [["Pb", "2a", 0, 0, 0], ["Hf", "2d", 0, 0.5, 0.5], ["Br", "4i", 0.2489, 0, 0.7109], ["Br", "8j", 0.205, 0.3354, 0.7339]], "relaxed_in": "r²SCAN+rVV10", "starting_structure": "a calculated one from the Alexandria database"}, "ground_state": {"method": "r²SCAN+rVV10", "program": "dft", "energy_above_hull_meV_per_atom": 31, "magnetic_order": "none"}, "run_times": {"this_property": ["r²SCAN+rVV10 single point with band energies, 6 runs (8 atoms, 32 k-points): from 6 s (bands at 64 k-points) to 23 s (bands at 320 k-points) on 16 vCPUs (Intel Xeon), summing to 91 s.", "r²SCAN+rVV10 single point with band energies (8 atoms, 32 k-points, bands at 1 k-point): 8 s on 4 vCPUs (Intel Xeon).", "BoltzTraP2, band interpolation and Boltzmann transport (8 atoms, 8 bands, 737 irreducible k-points): 27 s on 4 vCPUs (AMD EPYC).", "Together these used 27 vCPU-minutes."]}}